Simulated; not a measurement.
{"formula": "MgMnRh2C", "space_group": "P4/mmm", "property": "Bader charges", "method": {"name": "r²SCAN, with Bader's analysis of the density", "program": "our DFT code", "known_error": "In our tests on over 100 crystals, our DFT code's and VASP's mean charges of an element differed by 0.01 e in the median, and by about 0.3 e at most, in perchlorates, where our DFT code's match a calculation with all the electrons."}, "notes": ["A Bader charge is not an oxidation state: in a salt it's usually smaller, and in an alloy it also counts how the atoms share the space.", "Our own script averages the atoms' charges, and gives any maximum of the density on a bond between two like atoms of a non-metal or metalloid to those atoms.", "Electrons between the atoms, as in an electride, count as an atom's unless the density has a maximum there.", "The remaining notes are on the crystal's structure and ground state.", "r²SCAN can give a metal moments that are too large, or that the real one lacks, and can choose the wrong order."], "values": {"mean_charges_e": {"Mg": 1.6, "Mn": 0.67, "Rh": -0.6, "C": -1.06}, "mean_basin_volumes_Å3": {"Mg": 5.6, "Mn": 12.4, "Rh": 19.6, "C": 8.1}}, "structure": {"cell": {"a": 4.063, "c": 3.951}, "sites": [["Mg", "1a", 0, 0, 0], ["Mn", "1c", 0.5, 0.5, 0], ["Rh", "2e", 0, 0.5, 0.5], ["C", "1d", 0.5, 0.5, 0.5]], "relaxed_in": "r²SCAN", "starting_structure": "a calculated one from the Alexandria database"}, "ground_state": {"method": "r²SCAN", "program": "our DFT code", "energy_above_hull_meV_per_atom": 80, "magnetic_order": "antiferromagnetic"}, "run_times": {"this_property": ["Our DFT code, r²SCAN single point with Bader charges (10 atoms, 648 k-points, spin-polarised): 59 s on 4 vCPUs (Intel Xeon)."]}}